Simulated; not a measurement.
{"series": "A metal's adatom takes a ligand from the terrace and desorbs (the metal and its face: W on W(110); the atoms of that element that it already has: 5; its other ligands, which are O atoms: 0; the atoms of that element on the cell's terrace: 1)", "what_changes": "the element that it takes", "about": "These values are gathered from the members' own records, and the series may have further members that aren't given here. A pair of members is compared in the methods that have both. The methods disagree on it if two put it in opposite orders, each by more than any stated margin, and it's otherwise too close to tell if one is within that margin. Signs are counted likewise. A percentage is null where the mean size is within the margin. Agreement between methods doesn't show that they're right.", "quantities": [{"quantity": "the reaction energy of the ligand's uptake, to the lowest adsorbed product found, in eV", "methods_and_checks": ["Plane-wave PAW DFT on slabs in the DFT code, with no zero-point terms. A learned potential proposed the structures, r²SCAN+rVV10 converged them, and any other method is a single point on those. This sort of step hasn't been checked against measurements. In a related check of 14 measured bonds of H, O, Cl and I atoms to metals, r²SCAN+rVV10 overbound by a mean 12% (28% in the four with a halogen), where RPBE erred by 5%. RPBE has no dispersion term, so can put a state that dispersion binds, as it does a large adsorbed molecule, far too high. The methods' agreement is therefore also counted without it."], "members": [{"member": "F", "note": "Its own record lists a doubt.", "r²SCAN+rVV10": 1.6, "rev-vdW-DF2": 1.45, "RPBE": 1.21}, {"member": "Cl", "note": "Its own record lists a doubt. In its adsorbed product the adatom has lifted clear of the terrace, so that product isn't like one in which it stays. One of its adsorbed product's ligands still sits in a hollow of the terrace.", "r²SCAN+rVV10": 3.78, "rev-vdW-DF2": 3.65, "RPBE": 2.86}], "agreement": {"margin": 0.03, "all methods but RPBE": {"on_each_member's_sign": {"agree": 2, "disagree": 0}, "on_each_pair's_order": {"agree": 1, "disagree": 0}}, "all methods": {"on_each_member's_sign": {"agree": 2, "disagree": 0}, "on_each_pair's_order": {"agree": 1, "disagree": 0}}, "rev-vdW-DF2 against r²SCAN+rVV10": {"on_each_member's_sign": {"agree": 2, "disagree": 0}, "on_each_pair's_order": {"agree": 1, "disagree": 0}, "mean_difference": -0.14, "mean_absolute_difference_as_percent_of_the_mean_size": 5.2, "mean_absolute_difference_in_changes_between_members_as_percent_of_their_mean_size": 0.9}, "RPBE against r²SCAN+rVV10": {"on_each_member's_sign": {"agree": 2, "disagree": 0}, "on_each_pair's_order": {"agree": 1, "disagree": 0}, "mean_difference": -0.655, "mean_absolute_difference_as_percent_of_the_mean_size": 24.3, "mean_absolute_difference_in_changes_between_members_as_percent_of_their_mean_size": 24.3}}}, {"quantity": "the desorption energy of the lowest adsorbed product found, in eV", "methods_and_checks": ["Plane-wave PAW DFT on slabs in the DFT code, with no zero-point terms. A learned potential proposed the structures, r²SCAN+rVV10 converged them, and any other method is a single point on those. This sort of step hasn't been checked against measurements. In a related check of 14 measured bonds of H, O, Cl and I atoms to metals, r²SCAN+rVV10 overbound by a mean 12% (28% in the four with a halogen), where RPBE erred by 5%. RPBE has no dispersion term, so can put a state that dispersion binds, as it does a large adsorbed molecule, far too high. The methods' agreement is therefore also counted without it."], "members": [{"member": "F", "note": "Its own record lists a doubt.", "r²SCAN+rVV10": 2.09, "rev-vdW-DF2": 1.58, "RPBE": 0.27}, {"member": "Cl", "note": "Its own record lists a doubt. In its adsorbed product the adatom has lifted clear of the terrace, so that product isn't like one in which it stays. One of its adsorbed product's ligands still sits in a hollow of the terrace.", "r²SCAN+rVV10": 3.82, "rev-vdW-DF2": 3.06, "RPBE": 1.52}], "agreement": {"margin": 0.03, "all methods but RPBE": {"on_each_member's_sign": {"agree": 2, "disagree": 0}, "on_each_pair's_order": {"agree": 1, "disagree": 0}}, "all methods": {"on_each_member's_sign": {"agree": 2, "disagree": 0}, "on_each_pair's_order": {"agree": 1, "disagree": 0}}, "rev-vdW-DF2 against r²SCAN+rVV10": {"on_each_member's_sign": {"agree": 2, "disagree": 0}, "on_each_pair's_order": {"agree": 1, "disagree": 0}, "mean_difference": -0.635, "mean_absolute_difference_as_percent_of_the_mean_size": 21.5, "mean_absolute_difference_in_changes_between_members_as_percent_of_their_mean_size": 14.5}, "RPBE against r²SCAN+rVV10": {"on_each_member's_sign": {"agree": 2, "disagree": 0}, "on_each_pair's_order": {"agree": 1, "disagree": 0}, "mean_difference": -2.06, "mean_absolute_difference_as_percent_of_the_mean_size": 69.7, "mean_absolute_difference_in_changes_between_members_as_percent_of_their_mean_size": 27.7}}}, {"quantity": "the reaction energy, to the product in the gas, in eV", "methods_and_checks": ["Plane-wave PAW DFT on slabs in the DFT code, with no zero-point terms. A learned potential proposed the structures, r²SCAN+rVV10 converged them, and any other method is a single point on those. This sort of step hasn't been checked against measurements. In a related check of 14 measured bonds of H, O, Cl and I atoms to metals, r²SCAN+rVV10 overbound by a mean 12% (28% in the four with a halogen), where RPBE erred by 5%. RPBE has no dispersion term, so can put a state that dispersion binds, as it does a large adsorbed molecule, far too high. The methods' agreement is therefore also counted without it."], "members": [{"member": "F", "note": "Its own record lists a doubt.", "r²SCAN+rVV10": 3.69, "rev-vdW-DF2": 3.03, "RPBE": 1.48}, {"member": "Cl", "note": "Its own record lists a doubt. In its adsorbed product the adatom has lifted clear of the terrace, so that product isn't like one in which it stays. One of its adsorbed product's ligands still sits in a hollow of the terrace.", "r²SCAN+rVV10": 7.6, "rev-vdW-DF2": 6.7, "RPBE": 4.38}], "agreement": {"margin": 0.03, "all methods but RPBE": {"on_each_member's_sign": {"agree": 2, "disagree": 0}, "on_each_pair's_order": {"agree": 1, "disagree": 0}}, "all methods": {"on_each_member's_sign": {"agree": 2, "disagree": 0}, "on_each_pair's_order": {"agree": 1, "disagree": 0}}, "rev-vdW-DF2 against r²SCAN+rVV10": {"on_each_member's_sign": {"agree": 2, "disagree": 0}, "on_each_pair's_order": {"agree": 1, "disagree": 0}, "mean_difference": -0.78, "mean_absolute_difference_as_percent_of_the_mean_size": 13.8, "mean_absolute_difference_in_changes_between_members_as_percent_of_their_mean_size": 6.1}, "RPBE against r²SCAN+rVV10": {"on_each_member's_sign": {"agree": 2, "disagree": 0}, "on_each_pair's_order": {"agree": 1, "disagree": 0}, "mean_difference": -2.71, "mean_absolute_difference_as_percent_of_the_mean_size": 48.1, "mean_absolute_difference_in_changes_between_members_as_percent_of_their_mean_size": 25.8}}}]}